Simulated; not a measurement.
{"formula": "K4Fe3F12", "space_group": "C2/m", "property": "infrared spectrum", "method": {"name": "r²SCAN+U (U = 2.5 eV on Fe), from the harmonic vibrations at Γ and the Born charges, with those charges from Berry phases, and with the electronic permittivity in HSE06", "program": "dft", "known_error": "In our tests of r²SCAN on 200 measured infrared and Raman lines of 41 crystals, half of the frequencies were within 1.6% and nine in ten within 7%, soft ones worst, but no intensity was compared with a measurement; none of those tests was on a magnet."}, "notes": ["In our tests HSE06's electronic permittivity was 5% below the measured one in MnO, and 7 to 25% below PBEsol+U's in four oxides.", "By symmetry, the optical modes are 16Ag + 11Bg, seen in Raman spectra alone; and 11Au + 16Bu, seen in infrared spectra alone.", "Only a few kinds of bond are examined in naming a mode's motion, so it may also stretch others.", "The lines are at their harmonic, transverse frequencies, and a negative one is imaginary. Stability away from Γ wasn't calculated. Intensities are areas, averaged over directions and for a mole of the formula as it's written. A relative one has the largest as 100, and is null where symmetry forbids the line. Brackets give the direction of the field that is absorbed. Only the main shares of the kinetic energy are given.", "The remaining notes are on the crystal's structure and ground state.", "In our tests on five chlorides and bromides, the gap in r²SCAN with a U was up to 1.5 eV too narrow. We have tested no fluoride, whose gap may be several eV too narrow.", "r²SCAN+U can choose the wrong magnetic order, or give one to a crystal that really has none.", "With a U, an order of the d orbitals can distort a crystal far more than it really does."], "caution": "Some of these results are doubtful; see the notes after them.", "structure": {"cell": {"a": 9.963, "b": 5.758, "c": 9.838, "beta": 109.31}, "sites": [["K", "4i", 0.1392, 0, 0.4152], ["K", "4i", 0.2854, 0, 0.8628], ["Fe", "2a", 0, 0, 0], ["Fe", "4i", 0.42, 0, 0.2568], ["F", "4i", 0.2177, 0, 0.1217], ["F", "4i", 0.3838, 0, 0.6419], ["F", "8j", 0.0438, 0.2611, 0.8792], ["F", "8j", 0.1274, 0.2553, 0.6415]], "relaxed_in": "r²SCAN+U (U = 2.5 eV on Fe)", "starting_structure": "a measured one from the Crystallography Open Database"}, "values": {"infrared_active_lines": 27, "strongest_line_cm-1": null, "as_calculated_for_the_unstable_structure": {"strongest_line_cm-1": 458, "its_intensity_km_per_mol": 727, "total_intensity_km_per_mol": 4605, "highest_polar_longitudinal_frequency_cm-1": 588, "lines": [{"frequency_cm-1": -179, "symmetry": "Bg", "relative_intensity": null, "raman_active": true, "kinetic_energy": "F 99%", "motion": "stretches Fe–F"}, {"frequency_cm-1": 32, "symmetry": "Bg", "relative_intensity": null, "raman_active": true, "kinetic_energy": "F 100%"}, {"frequency_cm-1": 77, "symmetry": "Ag", "relative_intensity": null, "raman_active": true, "kinetic_energy": "F 97%"}, {"frequency_cm-1": 78, "symmetry": "Bg", "relative_intensity": null, "raman_active": true, "kinetic_energy": "F 88%"}, {"frequency_cm-1": 81, "symmetry": "Au (∥ b)", "relative_intensity": 0, "raman_active": false, "kinetic_energy": "F 100%"}, {"frequency_cm-1": 91, "symmetry": "Au (∥ b)", "relative_intensity": 10, "raman_active": false, "kinetic_energy": "K 66%, F 28%"}, {"frequency_cm-1": 92, "symmetry": "Bu (⊥ b)", "relative_intensity": 8, "raman_active": false, "kinetic_energy": "K 65%, F 29%"}, {"frequency_cm-1": 93, "symmetry": "Ag", "relative_intensity": null, "raman_active": true, "kinetic_energy": "F 47%, K 30%, Fe 23%"}, {"frequency_cm-1": 106, "symmetry": "Au (∥ b)", "relative_intensity": 4, "raman_active": false, "kinetic_energy": "F 74%, K 24%"}, {"frequency_cm-1": 107, "symmetry": "Bu (⊥ b)", "relative_intensity": 7, "raman_active": false, "kinetic_energy": "F 73%, K 25%"}, {"frequency_cm-1": 113, "symmetry": "Ag", "relative_intensity": null, "raman_active": true, "kinetic_energy": "K 83%"}, {"frequency_cm-1": 116, "symmetry": "Bg", "relative_intensity": null, "raman_active": true, "kinetic_energy": "K 81%"}, {"frequency_cm-1": 118, "symmetry": "Ag", "relative_intensity": null, "raman_active": true, "kinetic_energy": "K 92%"}, {"frequency_cm-1": 121, "symmetry": "Bg", "relative_intensity": null, "raman_active": true, "kinetic_energy": "K 51%, F 28%, Fe 21%"}, {"frequency_cm-1": 125, "symmetry": "Bu (⊥ b)", "relative_intensity": 26, "raman_active": false, "kinetic_energy": "K 74%, F 20%"}, {"frequency_cm-1": 138, "symmetry": "Ag", "relative_intensity": null, "raman_active": true, "kinetic_energy": "K 90%"}, {"frequency_cm-1": 140, "symmetry": "Au (∥ b)", "relative_intensity": 26, "raman_active": false, "kinetic_energy": "K 71%, F 24%"}, {"frequency_cm-1": 141, "symmetry": "Bu (⊥ b)", "relative_intensity": 25, "raman_active": false, "kinetic_energy": "K 70%, F 25%"}, {"frequency_cm-1": 145, "symmetry": "Bg", "relative_intensity": null, "raman_active": true, "kinetic_energy": "F 93%"}, {"frequency_cm-1": 148, "symmetry": "Bu (⊥ b)", "relative_intensity": 2, "raman_active": false, "kinetic_energy": "K 77%, Fe 20%"}, {"frequency_cm-1": 149, "symmetry": "Ag", "relative_intensity": null, "raman_active": true, "kinetic_energy": "K 63%, F 32%"}, {"frequency_cm-1": 150, "symmetry": "Bg", "relative_intensity": null, "raman_active": true, "kinetic_energy": "F 49%, K 40%"}, {"frequency_cm-1": 155, "symmetry": "Ag", "relative_intensity": null, "raman_active": true, "kinetic_energy": "Fe 39%, F 37%, K 24%"}, {"frequency_cm-1": 176, "symmetry": "Au (∥ b)", "relative_intensity": 0, "raman_active": false, "kinetic_energy": "F 98%"}, {"frequency_cm-1": 183, "symmetry": "Ag", "relative_intensity": null, "raman_active": true, "kinetic_energy": "F 90%"}, {"frequency_cm-1": 184, "symmetry": "Au (∥ b)", "relative_intensity": 1, "raman_active": false, "kinetic_energy": "F 93%"}, {"frequency_cm-1": 185, "symmetry": "Bu (⊥ b)", "relative_intensity": 2, "raman_active": false, "kinetic_energy": "F 88%"}, {"frequency_cm-1": 187, "symmetry": "Bg", "relative_intensity": null, "raman_active": true, "kinetic_energy": "F 85%"}, {"frequency_cm-1": 214, "symmetry": "Bu (⊥ b)", "relative_intensity": 36, "raman_active": false, "kinetic_energy": "F 46%, Fe 41%"}, {"frequency_cm-1": 229, "symmetry": "Bu (⊥ b)", "relative_intensity": 33, "raman_active": false, "kinetic_energy": "Fe 53%, F 46%"}, {"frequency_cm-1": 234, "symmetry": "Au (∥ b)", "relative_intensity": 34, "raman_active": false, "kinetic_energy": "F 57%, Fe 41%"}, {"frequency_cm-1": 246, "symmetry": "Bu (⊥ b)", "relative_intensity": 16, "raman_active": false, "kinetic_energy": "F 84%, Fe 15%"}, {"frequency_cm-1": 246, "symmetry": "Au (∥ b)", "relative_intensity": 14, "raman_active": false, "kinetic_energy": "F 75%, Fe 24%"}, {"frequency_cm-1": 247, "symmetry": "Ag", "relative_intensity": null, "raman_active": true, "kinetic_energy": "F 69%, Fe 30%"}, {"frequency_cm-1": 255, "symmetry": "Bg", "relative_intensity": null, "raman_active": true, "kinetic_energy": "F 95%"}, {"frequency_cm-1": 255, "symmetry": "Bu (⊥ b)", "relative_intensity": 2, "raman_active": false, "kinetic_energy": "F 49%, Fe 49%"}, {"frequency_cm-1": 256, "symmetry": "Ag", "relative_intensity": null, "raman_active": true, "kinetic_energy": "F 90%"}, {"frequency_cm-1": 258, "symmetry": "Au (∥ b)", "relative_intensity": 0, "raman_active": false, "kinetic_energy": "F 52%, Fe 47%"}, {"frequency_cm-1": 259, "symmetry": "Bu (⊥ b)", "relative_intensity": 18, "raman_active": false, "kinetic_energy": "Fe 53%, F 45%"}, {"frequency_cm-1": 265, "symmetry": "Bg", "relative_intensity": null, "raman_active": true, "kinetic_energy": "F 76%, Fe 24%"}, {"frequency_cm-1": 267, "symmetry": "Ag", "relative_intensity": null, "raman_active": true, "kinetic_energy": "F 93%"}, {"frequency_cm-1": 276, "symmetry": "Bu (⊥ b)", "relative_intensity": 4, "raman_active": false, "kinetic_energy": "F 74%, Fe 22%"}, {"frequency_cm-1": 311, "symmetry": "Ag", "relative_intensity": null, "raman_active": true, "kinetic_energy": "F 75%, Fe 20%"}, {"frequency_cm-1": 355, "symmetry": "Ag", "relative_intensity": null, "raman_active": true, "kinetic_energy": "F 99%", "motion": "stretches Fe–F"}, {"frequency_cm-1": 395, "symmetry": "Bu (⊥ b)", "relative_intensity": 27, "raman_active": false, "kinetic_energy": "F 92%", "motion": "stretches Fe–F"}, {"frequency_cm-1": 413, "symmetry": "Au (∥ b)", "relative_intensity": 30, "raman_active": false, "kinetic_energy": "F 87%", "motion": "stretches Fe–F"}, {"frequency_cm-1": 458, "symmetry": "Bu (⊥ b)", "relative_intensity": 100, "raman_active": false, "kinetic_energy": "F 82%, Fe 17%", "motion": "stretches Fe–F"}, {"frequency_cm-1": 503, "symmetry": "Bg", "relative_intensity": null, "raman_active": true, "kinetic_energy": "F 72%, Fe 28%", "motion": "stretches Fe–F"}, {"frequency_cm-1": 505, "symmetry": "Ag", "relative_intensity": null, "raman_active": true, "kinetic_energy": "F 70%, Fe 30%", "motion": "stretches Fe–F"}, {"frequency_cm-1": 511, "symmetry": "Bu (⊥ b)", "relative_intensity": 98, "raman_active": false, "kinetic_energy": "F 70%, Fe 30%", "motion": "stretches Fe–F"}, {"frequency_cm-1": 513, "symmetry": "Au (∥ b)", "relative_intensity": 97, "raman_active": false, "kinetic_energy": "F 70%, Fe 30%", "motion": "stretches Fe–F"}, {"frequency_cm-1": 536, "symmetry": "Ag", "relative_intensity": null, "raman_active": true, "kinetic_energy": "F 92%", "motion": "stretches Fe–F"}, {"frequency_cm-1": 568, "symmetry": "Bu (⊥ b)", "relative_intensity": 13, "raman_active": false, "kinetic_energy": "F 91%", "motion": "stretches Fe–F"}, {"frequency_cm-1": 579, "symmetry": "Ag", "relative_intensity": null, "raman_active": true, "kinetic_energy": "F 82%, Fe 18%", "motion": "stretches Fe–F"}]}}, "ground_state": {"method": "r²SCAN+U", "program": "dft", "energy_above_hull_meV_per_atom": 0, "magnetic_order": "ferrimagnetic", "kind_of_order_is_decided_in_this_method": false}, "notes_on_the_results": {"notes": ["The second strongest line, at 511 cm⁻¹, is 98% as strong as the strongest, so a small error could make them change places. No line or strength counts as a value, since the structure is unstable.", "The Born charges, as means over directions and each element's atoms, are 1.21 for K, 2.92 for Fe and −1.13 for F. A line's dipole needn't follow from the mean Born charges, since their principal values run from 2.09 to 3.27 for Fe and from −1.95 to −0.74 for F.", "An imaginary frequency means that in r²SCAN+U the crystal would distort along that vibration. Moving the atoms along the vibration at 179i cm⁻¹ would lower the space group to P-1.", "The remaining notes are on the crystal's structure and ground state.", "The crystal's structure is within 0.1 Å of space group R-3m.", "The crystal's relaxation began in space group R-3m with 19 atoms in the primitive cell, and didn't keep that symmetry.", "The magnetic order is undecided, since the lowest states are too close to rank with confidence."]}, "run_times": {"this_property": ["r²SCAN+U finite-difference Γ-point phonons with their ground state (19 atoms, 32 k-points, spin-polarised): 25 min on 16 vCPUs (AMD EPYC).", "r²SCAN+U single point with Berry-phase polarisation, 12 runs (19 atoms, 48 k-points, spin-polarised): 29 to 46 s each on 4 vCPUs (AMD EPYC), summing to 7.9 min.", "r²SCAN+U single point with Berry-phase polarisation, 23 runs (19 atoms, 48 k-points, spin-polarised): 19 to 35 s each on 16 vCPUs (AMD EPYC), summing to 10 min.", "HSE06 single point (19 atoms, 15 k-points, spin-polarised): 3.2 min on 16 vCPUs (AMD EPYC).", "HSE06 DFPT permittivity and Born charges with their ground state (19 atoms, 15 k-points, further k-points of its own for the field's response, spin-polarised): 3.3 min on 32 vCPUs (AMD EPYC).", "Together these used 13 vCPU-hours."]}}